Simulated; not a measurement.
{"formula": "CsTlHgBr6", "space_group": "P312", "property": "band gap", "method": {"name": "HSE06, without phonons or spin–orbit coupling, but for the values that name the coupling", "program": "dft", "known_error": "In our tests on 150 semiconductors to which it gave 1 to 4 eV, HSE06 missed the measured gap by 0.3 eV on average, and was up to about 1 eV too narrow in ionic ones."}, "notes": ["HSE06's band edges were sought on its k-mesh, at points where the ground state's bands lie at or near their edges, and where its own levels pointed to a narrower gap. So a place that symmetry doesn't fix is usually taken from those bands, and is only rough.", "The change that spin–orbit coupling makes to the gap is from HSE06 made self-consistent with it.", "In our tests on 16 gaps under 4 eV, HSE06 with the coupling was 0.2 eV narrower than measured on average, and it can be 1 eV narrower in an ionic crystal.", "Coordinates of k are in the reciprocal axes of the conventional cell."], "structure": {"cell": {"a": 7.123, "c": 8.095}, "sites": [["Cs", "1a", 0, 0, 0], ["Tl", "1d", "1/3", "2/3", 0.5], ["Hg", "1f", "2/3", "1/3", 0.5], ["Br", "6l", 0.005, 0.3677, 0.3003]], "relaxed_in": "r²SCAN+rVV10", "starting_structure": "a calculated one from the Alexandria database"}, "values": {"band_gap_eV": 2.54, "gap_type": "indirect, but nearly direct", "valence_top_at": "near k = (0, 0, 0.2)", "conduction_bottom_at": "Γ", "least_direct_gap_eV": 2.56, "least_direct_gap_at": "Γ", "band_gap_with_spin_orbit_eV": 2.43, "least_direct_gap_with_spin_orbit_eV": 2.45}, "ground_state": {"method": "r²SCAN+rVV10", "program": "dft", "energy_above_hull_meV_per_atom": 61, "band_gap_eV": 1.88, "band_gap_with_spin_orbit_eV": 1.79, "magnetic_order": "none"}, "notes_on_the_results": {"notes": ["At their nearest, the two edges' k-points lie 0.16 Å⁻¹ apart."]}, "run_times": {"this_property": ["HSE06 single point with band energies, 2 runs (9 atoms): 19 s (12 k-points, bands at 2 k-points) and 58 s (48 k-points, bands at 5 k-points) on 16 vCPUs (Intel Xeon).", "HSE06+SOC single point with band energies (9 atoms, 12 k-points, bands at 2 k-points): 73 s on 16 vCPUs (AMD EPYC).", "Together these used 40 vCPU-minutes."]}}